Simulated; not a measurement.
{"formula": "Sr4P2O", "space_group": "Cmce", "property": "refractive index and optical absorption", "method": {"name": "r²SCAN+rVV10 by independent particles, moved to HSE06's gap, without excitons, local fields, phonons or spin–orbit coupling", "program": "dft", "known_error": "In our tests on 54 crystals with direct gaps over 1.2 eV, it missed the refractive index measured below the gap by 3% on average, while Abbe numbers were about a quarter too high, and absorption near the edge was often only half the measured."}, "notes": ["The onsets share the error of HSE06's gap. In our tests on 150 semiconductors to which it gave 1 to 4 eV, HSE06 missed the measured gap by 0.3 eV on average, and was up to about 1 eV too narrow in ionic ones.", "Coordinates of k are in the reciprocal axes of the conventional cell.", "The remaining notes are on the crystal's structure and ground state.", "The gap in r²SCAN+rVV10 is typically 20 to 30% too narrow, by our tests."], "caution": "Some of these results are doubtful; see the notes after them.", "values": {"refractive_index_at_long_wavelengths": 2.5, "electronic_permittivity": 6.24, "refractive_index_at_589_nm": 2.93, "refractive_index_at_589_nm_by_polarisation": {"along a": 3.02, "along b": 2.69, "along c": 3.07}, "birefringence_at_long_wavelengths": 0.1, "birefringence_at_589_nm": 0.382, "abbe_number": null, "onset_of_direct_absorption_at_1_per_μm_eV": 2.08, "onset_above_band_gap_eV": 0.07, "onset_of_direct_absorption_at_10_per_μm_eV": 2.84, "direct_absorption_at_589_nm_per_μm": 1.5, "efficiency_of_an_ideal_solar_cell_0.5_μm_thick_by_direct_absorption_percent": 20.2}, "structure": {"cell": {"a": 6.746, "b": 15.853, "c": 6.839}, "sites": [["Sr", "8e", 0.25, 0.0085, 0.25], ["Sr", "8f", 0, 0.1749, 0.9674], ["P", "8f", 0, 0.1351, 0.5099], ["O", "4a", 0, 0, 0]], "relaxed_in": "r²SCAN+rVV10", "starting_structure": "a calculated one from the Alexandria database"}, "ground_state": {"method": "r²SCAN+rVV10", "program": "dft", "energy_above_hull_meV_per_atom": 0, "magnetic_order": "none"}, "notes_on_the_results": {"notes": ["Every transition is moved up by 0.38 eV, which makes the least direct gap 2.04 eV, as in HSE06. The band gap in HSE06 is 2.02 eV, and without phonons nothing is absorbed between the two.", "The transition across r²SCAN+rVV10's least direct gap, at the zone-boundary point k = (0, 1, 0), is allowed: its Kane energy 2|p|²/m is 1.64 eV, as a mean over polarisations (4.9 along a, 0.00 along b and 0.00 along c). Another strong transition lies only 0.05 eV higher, and isn't counted.", "Some polarisation reaches 1 per μm at 2.05 eV, and at 2.59 eV all of them do, a spread of 0.54 eV. By axis, it is first reached at 2.05 eV along a, 2.59 eV along b and 2.09 eV along c.", "Up to 9 eV, the mean ε₂, smoothed by 0.1 eV, has a peak of 10 at 3.8 eV.", "Light of 589 nm lies above the direct gap, so the index there is the real part of a complex one, which we haven't tested and which can change fast with the wavelength. The mean index rises by 0.2502 from 656 to 486 nm, for an Abbe number of 7.7, which doesn't count, since the crystal absorbs at or near those wavelengths.", "Sunlight (AM1.5G) offers 14.2 mA/cm² above the band gap of 2.02 eV, of which a film 500 nm thick on a mirror, with no reflection at its front, absorbs 12.8. With only the radiative loss of a perfect absorber with that gap, a film's efficiency would be 20.2%."]}, "run_times": {"this_property": ["HSE06 single point with band energies (14 atoms, 36 k-points, bands at 3 k-points): 20 s on 16 vCPUs (AMD EPYC).", "r²SCAN+rVV10 single point with independent-particle optics, 2 runs (14 atoms, 48 k-points): 43 s (1 k-point for the optics, 66 empty bands) and 8.6 min (107 empty bands, k·p interpolation between the k-points) on 4 vCPUs (AMD EPYC).", "Together these used 42 vCPU-minutes."]}}